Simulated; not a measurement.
{"formula": "NaBi2IrO6", "space_group": "P2_1/c", "property": "relaxed structure and formation energy", "method": {"name": "r²SCAN", "program": "The DFT code, and the DFT code for spin–orbit coupling, in r²SCAN's locally collinear form", "known_error": "On oxides and halides in our tests, it missed measured formation enthalpies by 0.07 eV per atom and volumes by 1% on average. Its competing phases and elements may have used any of our builds. Put on one zero, their energies agreed within 0.13 meV per atom in nine of ten, but about one magnetic run in fifty ended in another state."}, "notes": ["A learned potential took the relaxation's first steps, and DFT finished it. No distortion of lower symmetry was looked for, except any that an order of spins or orbitals brings, so the crystal may be unstable against one.", "The values with spin–orbit coupling rest on a further run, with no atom moved and the spins started along c. All the others leave it out. In our tests on four compounds of Pb, formation energies lay 0.12 eV per atom below measured enthalpies on average without the coupling, and 0.03 below with it.", "The hull is built from a list of measured and predicted phases of these elements, in the same method. Most of those were relaxed by a learned potential and then loosely by DFT, which in a few left the potential's cell as it was.", "In our tests the cohesive energies of 22 transition metals missed by 0.4 eV per atom on average, and a compound carries its elements' errors in proportion.", "Without spin–orbit coupling, which lowers free atoms of Tl, Pb, Bi and Po, the cohesive energy is too high.", "A label such as O1 counts that element's sites, in the structure's order.", "The formation energy is relative to bcc Na, rhombohedral Bi, fcc Ir and O₂ molecules.", "Our list of phases has no other structure of this formula, so none was compared.", "The magnetic orders were compared without spin–orbit coupling, which is strong on Ir, and can change which is lowest.", "r²SCAN can choose the wrong magnetic order, or give one to a crystal that really has none."], "caution": "Some of these results are doubtful; see the notes after them.", "values": {"formation_energy_eV_per_atom": -1.27, "energy_above_hull_meV_per_atom": 0, "cohesive_energy_eV_per_atom": 4.25, "band_gap_eV": 0.52, "gap_is_direct": false, "least_direct_gap_eV": 0.62, "density_g_per_cm3": 8.88, "volume_Å3_per_atom": 13.64, "magnetic_order": "antiferromagnetic", "kind_of_order_is_decided_in_this_method": true, "net_moment_μB_per_formula_unit": 0.0, "formation_energy_with_spin_orbit_eV_per_atom": -1.194, "band_gap_with_spin_orbit_eV": 0.43, "dimensions_of_bonding": 3, "is_polar": false, "nearest_neighbours_Å": {"Ir–O": 1.91, "Bi–O": 2.26, "Na–O": 2.34}, "neighbours": {"Na": "6 O (4 at 2.34 and 2 at 2.49 Å) [NaO₆ octahedron, angles 76 to 104°]", "Bi": "6 O (5 at 2.26 to 2.39 and 1 at 2.68 Å)", "Ir": "6 O (2 at 1.91, 2 at 2.00 and 2 at 2.01 Å) [IrO₆ octahedron, angles 83 to 97°]", "O1": "1 Ir at 2.01 Å, 2 Bi at 2.26 and 2.36 Å and 1 Na at 2.34 Å", "O2": "1 Ir at 1.91 Å, 2 Bi at 2.39 and 2.68 Å and 1 Na at 2.49 Å", "O3": "1 Ir at 2.00 Å, 2 Bi at 2.28 and 2.33 Å and 1 Na at 2.34 Å"}, "shortest_distances_of_other_pairs_Å": {"Na–Bi": 3.21, "Bi–Ir": 3.29, "Bi–Bi": 3.69}, "lowest_mixture_of_other_formulas": [{"formula": "Bi3IrO7", "space_group": "P-1", "share_of_atoms": 0.5, "formation_energy_eV_per_atom": -1.172, "structure_is_by_analogy": true}, {"formula": "Na4Bi2Ir3O12", "space_group": "P-62m", "share_of_atoms": 0.382, "formation_energy_eV_per_atom": -1.302, "structure_is_by_analogy": true}, {"formula": "Na3BiO4", "space_group": "P2/c", "share_of_atoms": 0.073, "formation_energy_eV_per_atom": -1.527, "structure_is_from": "the Materials Project"}, {"formula": "Bi2O3", "space_group": "P2_1/c", "share_of_atoms": 0.045, "formation_energy_eV_per_atom": -1.284, "structure_is_from": "the Materials Project"}], "energy_above_that_mixture_meV_per_atom": -17}, "structure": {"cell": {"a": 5.5, "b": 6.154, "c": 9.792, "beta": 124.6}, "sites": [["Na", "2a", 0, 0, 0], ["Bi", "4e", 0.2214, 0.0676, 0.7227], ["Ir", "2d", 0.5, 0, 0.5], ["O", "4e", 0.1618, 0.1564, 0.4817], ["O", "4e", 0.2461, 0.7523, 0.416], ["O", "4e", 0.3933, 0.0758, 0.2734]], "relaxed_in": "r²SCAN", "before_relaxation": {"source": "a calculated one from the Open Quantum Materials Database", "space_group": "P2_1/c", "cell": {"a": 5.522, "b": 6.014, "c": 9.615, "beta": 124.51}, "sites": [["Na", "2a", 0, 0, 0], ["Bi", "4e", 0.2219, 0.0607, 0.7312], ["Ir", "2d", 0.5, 0, 0.5], ["O", "4e", 0.1542, 0.1601, 0.4703], ["O", "4e", 0.2522, 0.7343, 0.4186], ["O", "4e", 0.3973, 0.0705, 0.2704]]}}, "notes_on_the_results": {"notes": ["Through its 6 O, Na shares faces with 2 Bi, and corners with 6 Bi and 6 Ir. Through its 6 O, Bi shares a face with 1 Na, edges with 1 Bi and 2 Ir, and corners with 3 Na, 4 Bi (Bi–O–Bi 109 to 129°) and 2 Ir. Through its 6 O, Ir shares edges with 4 Bi, and corners with 6 Na and 4 Bi.", "The relaxed crystal is itself among the listed phases, one from OQMD.", "The band gap is indirect, from a point near k = (0.28, 0.17, −0.21) to the zone-boundary point k = (0, 0.5, 0). The least direct gap lies at a point near k = (0.29, 0.15, −0.17). Here k is in the reciprocal axes of the conventional cell.", "Spin–orbit coupling changes the gap by at most a third, and on average narrows the direct gaps by under a third of the least one, so the bands are taken not to be inverted by it.", "Without a U, the gap in r²SCAN of a compound with moments on an open d shell can be several times too narrow.", "The two runs' gaps are 0.43 eV with the coupling and 0.54 eV without it. The gap with the coupling is given as it stands, so its difference from the ground state's own gap includes the change of PAW data. The spins' common axis was held where it started, and another may be lower in energy.", "With spin–orbit coupling, Ir's spin density can point many ways within each atom, and r²SCAN has no unique form for that. The run with it takes the locally collinear form, which follows the spin's direction at each point. The gap and Ir's spin can depend strongly on that choice, and on the code. The projected form, which is the DFT code's default and takes only the spin along one axis, tends to give narrower gaps, and the multicollinear form wider ones. None is known to be the most accurate. We haven't tested this form's energies or densities of states against another code."]}, "run_times": {"relaxation_and_ground_state": ["The learned potential PET-MAD, first guess at the structure, which DFT may not use (20 atoms): 14 s on 4 vCPUs (AMD EPYC).", "r²SCAN single point, 2 runs (20 atoms): 23 s (72 k-points, light settings) and 41 s (36 k-points, spin-polarised) on 4 vCPUs (Intel Xeon).", "r²SCAN single point, 14 runs (spin-polarised): from 5 s (20 atoms, 72 k-points, light settings) to 56 s (20 atoms, 140 k-points) on 16 vCPUs, summing to 5.5 min.", "r²SCAN relaxation, 2 runs (20 atoms, spin-polarised): 28 s (150 k-points, 10 steps) and 33 s (72 k-points, 8 steps) on 16 vCPUs.", "r²SCAN single point with band energies, 3 runs (20 atoms, 140 k-points, spin-polarised): from 15 s (bands at 60 k-points) to 41 s (bands at 85 k-points) on 16 vCPUs, summing to 83 s.", "r²SCAN single point with band energies (20 atoms, 54 k-points, bands at 18 k-points, spin-polarised): 44 s on 16 vCPUs (Intel Xeon).", "r²SCAN+SOC single point with band energies (20 atoms, 54 k-points, bands at 18 k-points, with a search for the band edges over many further k-points): 2.9 min on 16 vCPUs (Intel Xeon).", "Together these used 3.2 vCPU-hours."]}}